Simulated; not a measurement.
{"formula": "MgO2", "space_group": "Pa-3", "property": "point defect", "of": {"defect": "O vacancy"}, "method": {"name": "r²SCAN supercell at one k-point, searched from several starting structures in PBEsol, corrected for its size, and set against HSE06's band edges", "program": "VASP 6.6.1, with our DFT code for the band edges and the permittivity, and pydefect 0.10.1 for the correction", "known_error": "Seven anion vacancies' levels were 0.6 eV from measured ones on average; formation energies were 0.5 eV off for Schottky and Frenkel pairs, nearly all in halides, and a like calculation of neutral oxygen vacancies was 0.8 eV off."}, "notes": ["Charges from +2 to −2 were calculated, in a supercell of 96 atoms whose images lie 9.7 Å apart. There, at one mean-value k-point, away from Γ, VASP relaxed eight defect structures with PBEsol, and then, with r²SCAN, the best at each charge that the defect held. A relaxation stops, often at its first step in the second functional, once it is predicted to gain under 4 meV more in the first or 8 meV in the second, and that gain is counted. One that runs out of steps may have up to 50 meV left. The size correction (after Kumagai and Oba) uses a static permittivity of 6.3.", "The remaining notes are on the crystal's structure and ground state.", "The gap in r²SCAN is typically 20 to 30% too narrow, by our tests."], "caution": "Some of these results are doubtful; see the notes after them.", "values": {"host_band_gap_eV": 6.36, "stable_charges": [0, -1, -2], "transition_levels": [{"charges": "0/-1", "above_valence_band_eV": 3.25, "below_conduction_band_eV": 3.11}, {"charges": "-1/-2", "above_valence_band_eV": 4.3, "below_conduction_band_eV": 2.05}], "formation_energy_with_fermi_level_at_valence_band_top_eV": {"0": 1.04, "-1": 4.29, "-2": 8.59}, "formation_energy_with_fermi_level_in_mid_gap_eV": 1.04, "growth_for_these_energies": {"chemical_potentials_from_elements_at_0_K_eV": {"O": 0.0}, "in_equilibrium_with": ["the phases into which the crystal would decompose, in its place", "solid MgO from the Materials Project"]}, "unpaired_electrons": {"0": 0, "-1": 1, "-2": 0}}, "structure": {"cell": {"a": 4.834}, "sites": [["Mg", "4a", 0, 0, 0], ["O", "8c", 0.4112, 0.4112, 0.4112]], "relaxed_in": "r²SCAN", "starting_structure": "a calculated one from the Materials Project"}, "ground_state": {"method": "r²SCAN", "program": "our DFT code", "energy_above_hull_meV_per_atom": 121, "magnetic_order": "none"}, "notes_on_the_results": {"notes": ["Aligned by the mean electrostatic potential, HSE06's valence-band top lies 0.95 eV below r²SCAN's, and its conduction-band bottom 0.75 eV above r²SCAN's, whose gap is 4.66 eV with the supercell's settings. Unless it is said below, a deep level stays put while those edges move, so its depth changes by that edge's shift.", "At a charge of 0, its nearest O (at first 1.49 Å away) moves about 0.75 Å inwards. At a charge of −1, with one unpaired electron and 92% of the atoms' spin on two O, its nearest O (at first 1.49 Å away) moves about 0.75 Å inwards. At a charge of −2, its nearest O (at first 1.49 Å away) moves about 0.5 Å inwards.", "By these energies the crystal can't form from O₂ at 1000 K and 1 bar (−1.10 eV for O), so, of the growths that its competing phases allow, the one that needs the least of that gas is taken, whether or not it is the best. These energies put the crystal 112 meV per atom above its competing phases of other formulas, so it is taken as level with them, which narrows the chemical potentials' range or fixes them.", "At a charge of −1 the defect can capture a hole from the valence-band top, which frees 3.25 eV. Its luminescence isn't settled, since with the atoms held the charge of 0 didn't stay on the defect, so these numbers are only for information. The atoms then move, by 2.3 amu^½ Å in mass-weighted distance, and give 2.15 eV to phonons, so the emission peaks at 1.10 eV. Of that relaxation, 0.18 eV is the correction for the cell's size, mostly for the ions' polarisation beyond it. The motion and its forces are only those within the cell. By the forces that set off that motion, the phonons' mean energy is 34 meV, and so the Huang–Rhys factor is 63. That makes the band 0.64 eV wide at half its height in the cold, and 0.84 eV at 300 K. The two states' parabolas cross 0.14 eV up, which is the classical barrier to capture without light. Any error in HSE06's gap passes into these energies.", "With the Fermi level less than 2.07 eV below the conduction-band bottom its energy is below zero, so it would form until it had pushed the Fermi level back. No growth is in equilibrium with so unstable a crystal. Its own atoms' chemical potentials are on average 0.11 eV higher than those that are used, and one element's may be several times that, which would shift the formation energies, but not the levels.", "By this method, the last electron at a charge of −1 and −2 is bound hardly more deeply, if at all, than one that traps itself in the perfect crystal, which gains 3.11 eV with its self-interaction avoided. So it may belong or pass to the host, and those charges may not be stable. HSE06 often makes so wide a gap too narrow, by a few tenths of an eV or, in the widest, by over 2 eV, so levels may lie further from one edge or both than is given, and one just inside the true gap may be missed. The edges' error also passes into the formation energies of charged states, and of those with a shallow or localised carrier."]}, "run_times": {"this_property": ["Our DFT code, r²SCAN single point (12 atoms, 5×5×5 k-mesh): 5 s on 4 vCPUs (AMD EPYC).", "Our DFT code, HSE06 single point with band energies (12 atoms, 54 k-points, bands at 2 k-points): 20 s on 16 vCPUs (AMD EPYC).", "Our DFT code, r²SCAN single point with band energies (12 atoms, 250 k-points, bands at 4 k-points): 7 s on 4 vCPUs (AMD EPYC).", "Our DFT code, r²SCAN DFPT Γ-point phonons, permittivity and Born charges with their ground state (12 atoms, 5×5×5 k-mesh, further k-points of its own for the field's response): 13 s on 16 vCPUs (AMD EPYC).", "pydefect, finite-size charge corrections, 10 runs: 2 s each on 4 vCPUs, summing to 20 s.", "Its runs, timed or not, include those on the perfect crystal, and any on an element, but not those behind its hull of competing phases."]}}